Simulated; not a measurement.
{"property": "formation energy and charge levels of a defect in a 2D semiconductor or insulator", "host": "monolayer MoSe₂ (2H)", "formula": "MoSe2", "defect": "Ca on a site of Mo", "symbol": "Ca_Mo", "series": ["Atoms on a site of Mo, in monolayer MoSe₂, with what is put in changing", "Monolayers with Ca on the site of a cation, with the host changing"], "method": "Plane-wave PAW DFT in our DFT code, on a free-standing monolayer that repeats only in its plane, with no symmetry and no vibrations. r²SCAN+rVV10 made 66 rough relaxations in a cell of 48 sites at one k-point, from different sites, remade bonds, random moves and net spins, and from the lowest neutral shapes among 120 relaxations in a learned potential. The search had no starts from the learned potential PET-MAD. In 3,051 other cases its starts gave a neutral form over 0.1 eV (4% of a typical gap) below the other first starts' in 1.0%, and such a form of another defect in 2.4%. That test covered only neutral states. r²SCAN+rVV10 relaxed the lowest few at each charge in the main cell of 108 sites at Γ, and HSE06, which has no dispersion here, relaxed the lowest few of those, and each charge's shape at the next. r²SCAN+rVV10 also tried HSE06's lowest. rev-vdW-DF2 relaxed only r²SCAN+rVV10's lowest, or failing that HSE06's. Each of these three functionals has its own lattice, which is held. Forces were brought under 0.025 eV/Å. The charges from −2 to +2 were tried. The screened hybrid is a single point on HSE06's structure. It is r²SCAN with a share of exact exchange that follows the sheet's calculated screening, from 6% at short range to 100% at long range. Spin–orbit coupling is only in the values that name it, which are single points with any moment along the normal. Each listed charge's lowest state in the main cell was tested by our DFT code's search for lower electronic states. A charged cell is corrected to a lone defect by our own form of the dielectric-slab correction (after Komsa and others, Phys. Rev. X 4, 031044), with r²SCAN+rVV10's static polarisabilities and the far atoms' potentials.", "lab_check_and_known_error": "This kind missed its lab check for levels, sites and ionisation energies, and passed it for the type of doping. The levels were measured by tunnelling in Mo and W dichalcogenides on substrates, while these sheets are free, and are themselves uncertain by 0.1 to 0.35 eV. With spin–orbit shifts added, HSE06's one-electron levels missed 21 measured depths by 0.30 eV on average (14% of the gap, against a mark of 10%), mostly by being shallower, and ordered 87% of clearly different pairs rightly. Its charge transition levels missed 12 by 0.29 eV (15%), the screened hybrid's by 0.27 (14%), and both ordered only 55% rightly. HSE06 had the measured type of doping in 24 of 26 cases, and the site, shape or spin in 10 of 14, some of them measured on thicker crystals, and two hosts' ionisation energies missed by 3% on average. Before doubtful measurements were set aside those were 25 of 29, 10 of 15 and, for three hosts, 6%. No formation energy was checked against a measurement. In r²SCAN+rVV10, and mostly in Mo and W dichalcogenides, a cell about twice as large moved formation energies and levels by 0.02 eV on average (under 1% of the mean energy or gap), though a shallow carrier's can move by 0.2. In that functional VASP repeated 49 formation energies to 0.02 eV on average (0.7% of their mean size), and 99 levels to under 0.01 eV (0.3% of the gap). In 59 cases from across this kind, a search with three times the starts found an HSE06 state that was over 0.1 eV lower (4% of a typical gap) at 10 of 195 charges, by up to 0.85 eV, though at none in a Mo or W dichalcogenide.", "definitions": "A defect counts as named while its guests stay near their sites and no other atom leaves its own by most of a bond. Other defects of the same atoms, such as swaps, weren't searched in full. Charge transition levels are thermodynamic, between the lowest shapes and spins found at each charge, and include the weakly screened energy of charging a sheet in vacuum. Of the band gaps, only the screened hybrid's and G₀W₀'s have that energy too, so a level just beyond another method's edge (a negative depth) can be inside a free sheet's gap. The screened hybrid's depths can be a few tenths of an eV too large, as its gap is mostly wider than G₀W₀'s and lacks spin–orbit coupling. A substrate or a dielectric would narrow the gap, and make donors and acceptors shallower. A carrier spreads over the cell if its mean weight on the outer half of the atoms is over 60% of that on all. A charge that is only such a carrier isn't counted, and a method that doesn't hold a charge has no value for its levels. A defect that is positive at mid-gap acts as a donor, and one that is negative as an acceptor, while a neutral one may still be a deep trap. There two charges are given where a level lies within 0.1 eV, and a neutral defect's spread carrier counts as given up. The screening length is 2π times the in-plane polarisability. One-electron levels are Kohn–Sham eigenvalues above that method's valence band, aligned by the far atoms with no charge correction. They're among the ten bands on either side of the last filled one, less those that spread over the cell. Without spin or spin–orbit coupling each holds two electrons. HSE06's solid reservoirs have r²SCAN+rVV10's cells, which are scaled to its own minimum unless they hold layers, chains or molecules. In a limit that is rich in one of the host's elements, the monolayer sets the other's, and no further compound is considered. A method in which the monolayer is unstable against its elements has no such limits. Heights count from the bent sheet, and nearest atoms are in Å from the defect's middle, with z along the normal. Moments are Hirshfeld's. A small v is a vacancy.", "notes": ["Ca_Mo(0) has another spin within 0.05 eV in HSE06, so its spin is undecided.", "Ca_Mo(-1) has another spin within 0.05 eV in HSE06, so its spin is undecided.", "Ca_Mo(-1) has opposed moments in HSE06, which favours them, so it may be a broken-symmetry stand-in for the true spin state. Its largest moment is 0.5 μB there, and 0.4 in r²SCAN+rVV10.", "Ca_Mo(-2) has another spin within 0.05 eV in HSE06, so its spin is undecided.", "Ca_Mo(-2) has opposed moments in HSE06, which favours them, so it may be a broken-symmetry stand-in for the true spin state. Its largest moment is 0.5 μB there, and 0.4 in r²SCAN+rVV10.", "In r²SCAN+rVV10 the level to the charge +2 lies well inside the valence band, and isn't listed.", "In HSE06 the charge +1 is stable over less than 0.15 eV, which is within the method's error.", "In HSE06 the charge -2 is stable over less than 0.15 eV, which is within the method's error."], "host_values": {"lattice_constants_Å": {"HSE06": [3.281], "r²SCAN+rVV10": [3.304], "rev-vdW-DF2": [3.304]}, "bonds_in_HSE06_Å": {"Mo–Se": [2.51]}, "band_gap_eV": {"HSE06": 1.98, "screened hybrid": 2.44, "r²SCAN+rVV10": 1.57, "rev-vdW-DF2": 1.49, "r²SCAN+rVV10 with spin–orbit coupling": 1.46, "G₀W₀ from r²SCAN, on HSE06's structure": 2.18}, "valence_band_from_the_vacuum_eV": {"HSE06": -5.72, "screened hybrid": -5.99, "r²SCAN+rVV10": -5.58, "rev-vdW-DF2": -5.53, "r²SCAN+rVV10 with spin–orbit coupling": -5.48}, "static_screening_length_in_r²SCAN+rVV10_Å": 49.5, "carriers_trapped_by_the_perfect_sheet": {"about": "In the same cells and methods, the sheet with no defect was searched for a pair of holes or of electrons that traps itself, from joined atoms and broken bonds, and in HSE06 for a single carrier, from a few distortions. A positive depth means that they are lower trapped than in the band, and a negative one that the state is metastable. No barrier to trapping was calculated, and none of this was checked against a measurement.", "states": [{"carriers": "an electron", "structure_in_HSE06": "No bond is made or broken. The largest moment is 0.53 μB, on Mo.", "transition": "(0/-1)", "below_the_conduction_band_eV": {"HSE06": -0.29, "screened hybrid": -0.07}}]}, "formation_energy_eV_per_formula_unit": {"HSE06": -2.31, "r²SCAN+rVV10": -2.05, "rev-vdW-DF2": -1.85}}, "formation_energy_when_neutral_eV": {"from fcc Ca and bcc Mo": {"HSE06": 2.71, "r²SCAN+rVV10": 1.98, "rev-vdW-DF2": 2.05}, "on the two limits": "They are lower bounds, since a guest's own compounds with the host's elements may form first, which can raise them by several eV.", "Mo-rich, with Ca from fcc Ca": {"HSE06": 2.71, "r²SCAN+rVV10": 1.98, "rev-vdW-DF2": 2.05}, "Se-rich, with Ca from fcc Ca": {"HSE06": 0.4, "r²SCAN+rVV10": -0.06, "rev-vdW-DF2": 0.21}}, "charge_with_the_Fermi_level_at_mid_gap": {"HSE06": "-1", "screened hybrid": "-1", "r²SCAN+rVV10": "0 or -1", "rev-vdW-DF2": "0 or -1"}, "charges_stable_within_the_gap": {"HSE06": [1, 0, -1, -2], "screened hybrid": [1, 0, -1, -2]}, "charge_transition_levels": [{"transition": "(+1/0)", "from_the_vacuum_eV": {"HSE06": -5.7, "screened hybrid": -5.71, "r²SCAN+rVV10": -5.7, "rev-vdW-DF2": -5.66, "r²SCAN+rVV10 with spin–orbit coupling": -5.67}, "above_the_valence_band_eV": {"HSE06": 0.02, "screened hybrid": 0.28, "r²SCAN+rVV10": -0.12, "rev-vdW-DF2": -0.12, "r²SCAN+rVV10 with spin–orbit coupling": -0.19}, "below_the_conduction_band_eV": {"HSE06": 1.96, "screened hybrid": 2.16, "r²SCAN+rVV10": 1.69, "rev-vdW-DF2": 1.62, "r²SCAN+rVV10 with spin–orbit coupling": 1.66}}, {"transition": "(0/-1)", "from_the_vacuum_eV": {"HSE06": -4.9, "screened hybrid": -4.91, "r²SCAN+rVV10": -4.88, "rev-vdW-DF2": -4.85, "r²SCAN+rVV10 with spin–orbit coupling": -4.87}, "above_the_valence_band_eV": {"HSE06": 0.82, "screened hybrid": 1.07, "r²SCAN+rVV10": 0.7, "rev-vdW-DF2": 0.68, "r²SCAN+rVV10 with spin–orbit coupling": 0.61}, "below_the_conduction_band_eV": {"HSE06": 1.16, "screened hybrid": 1.36, "r²SCAN+rVV10": 0.87, "rev-vdW-DF2": 0.81, "r²SCAN+rVV10 with spin–orbit coupling": 0.85}}, {"transition": "(-1/-2)", "from_the_vacuum_eV": {"HSE06": -3.87, "screened hybrid": -3.89, "r²SCAN+rVV10": -3.94, "rev-vdW-DF2": -4.02, "r²SCAN+rVV10 with spin–orbit coupling": -3.93}, "above_the_valence_band_eV": {"HSE06": 1.85, "screened hybrid": 2.09, "r²SCAN+rVV10": 1.65, "rev-vdW-DF2": 1.51, "r²SCAN+rVV10 with spin–orbit coupling": 1.55}, "below_the_conduction_band_eV": {"HSE06": 0.13, "screened hybrid": 0.34, "r²SCAN+rVV10": -0.07, "rev-vdW-DF2": -0.02, "r²SCAN+rVV10 with spin–orbit coupling": -0.09}}], "agreement_of_the_methods": "HSE06, r²SCAN+rVV10 and rev-vdW-DF2 agree on the sign of the formation energy from the elements, and span 0.73 eV, or 27% of the largest. HSE06, screened hybrid, r²SCAN+rVV10 and rev-vdW-DF2 agree on its charge at mid-gap, though a level lies close to there. From the vacuum, the 4 functionals' (+1/0) levels span 0.05 eV, or 3% of HSE06's gap. From the vacuum, the 4 functionals' (0/-1) levels span 0.06 eV, or 3% of HSE06's gap. From the vacuum, the 4 functionals' (-1/-2) levels span 0.15 eV, or 8% of HSE06's gap.", "states": [{"charge": 1, "method": "HSE06", "net_spin_μB": 1, "structure": "One Ca lies on a site of Mo, with 6 Se at 2.75 (×4) and 2.77 (×2) Å and 6 Mo at 3.41 (×2), 3.43 (×2) and 3.47 (×2) Å.", "largest_moments_μB": ["Mo 0.39", "Mo 0.39", "Mo 0.08", "Mo 0.08", "Mo 0.06"], "Bader_charges_e": ["Ca +1.35"], "one_electron_levels_in_the_gap_eV": {"HSE06": ["0.57: up, empty, 66% on Mo, 30% on Se", "0.79: up, empty, 57% on Mo, 38% on Se, 5% on Ca", "1.59: up, empty, 74% on Mo, 26% on Se", "0.62: down, empty, 67% on Mo, 30% on Se", "0.75: down, empty, 66% on Mo, 30% on Se", "1.15: down, empty, 61% on Mo, 34% on Se, 5% on Ca", "1.87: down, empty, 72% on Mo, 28% on Se"], "r²SCAN+rVV10 with spin–orbit coupling": ["0.16: empty", "0.23: empty", "0.34 (×2): empty", "0.61: empty", "1.12: empty", "1.38: empty"]}, "charge_correction_eV": 0.68, "nearest_atoms": ["Ca 0.00 0.00 0.00", "Se -0.01 2.16 1.70", "Se -0.01 2.16 -1.70", "Se 1.86 -1.09 1.70", "Se 1.86 -1.09 -1.70", "Se -1.91 -1.10 1.69", "Se -1.91 -1.10 -1.69", "Mo 1.67 2.98 0.00", "Mo 3.41 -0.05 0.00", "Mo -1.64 3.02 0.00", "Mo 1.80 -2.93 0.00", "Mo -3.47 -0.10 0.00", "Mo -1.82 -2.95 0.00"]}, {"charge": 0, "method": "HSE06", "net_spin_μB": 2, "structure": "One Ca lies on a site of Mo, with 6 Se at 2.74 (×2) and 2.76 (×4) Å and 6 Mo at 3.39 (×2), 3.43 (×2) and 3.46 (×2) Å.", "largest_moments_μB": ["Mo 0.49", "Mo 0.49", "Mo 0.33", "Mo 0.33", "Mo 0.10", "Mo 0.10", "Ca 0.08"], "Bader_charges_e": ["Ca +1.35"], "one_electron_levels_in_the_gap_eV": {"HSE06": ["0.09: up, filled, 70% on Mo, 28% on Se", "0.14: up, filled, 65% on Mo, 32% on Se", "0.76: up, empty, 57% on Mo, 38% on Se, 5% on Ca", "1.55: up, empty, 73% on Mo, 26% on Se", "0.86: down, empty, 65% on Mo, 31% on Se", "1.01: down, empty, 69% on Mo, 27% on Se", "1.37: down, empty, 60% on Mo, 35% on Se, 5% on Ca"], "r²SCAN+rVV10 with spin–orbit coupling": ["0.12: filled", "0.34: empty", "0.44: empty", "0.50: empty", "0.78: empty", "1.11: empty"]}, "nearest_atoms": ["Ca 0.00 0.00 0.00", "Se 1.85 -1.07 -1.72", "Se 1.85 -1.07 1.72", "Se -0.03 2.18 1.69", "Se -0.03 2.18 -1.69", "Se -1.90 -1.06 1.69", "Se -1.90 -1.06 -1.69", "Mo 1.74 -2.91 0.00", "Mo 3.39 -0.05 0.00", "Mo 1.63 3.01 0.00", "Mo -1.79 -2.92 0.00", "Mo -1.65 3.04 0.00", "Mo -3.46 -0.09 0.00"], "next_states_found": [{"higher_by_eV": {"HSE06": 0.0}, "net_spin_μB": 0, "structure": "One Ca lies on a site of Mo, with 6 Se at 2.74 (×2) and 2.76 (×4) Å and 6 Mo at 3.40 (×2), 3.43 (×2) and 3.45 (×2) Å. Its moments are opposed (a broken-symmetry state), so this isn't a true gap between multiplets."}]}, {"charge": -1, "method": "HSE06", "net_spin_μB": 1, "structure": "One Ca lies on a site of Mo, with 6 Se at 2.75 Å and 6 Mo at 3.42 Å.", "largest_moments_μB": ["Mo 0.46", "Mo 0.45", "Mo -0.41", "Mo 0.41", "Mo -0.41", "Mo 0.41", "Mo 0.05"], "Bader_charges_e": ["Ca +1.34"], "one_electron_levels_in_the_gap_eV": {"HSE06": ["0.21: up, filled, 64% on Mo, 33% on Se", "0.27: up, filled, 61% on Mo, 35% on Se", "1.25: up, empty, 63% on Mo, 33% on Se, 5% on Ca", "1.73: up, empty, 70% on Mo, 29% on Se", "0.23: down, filled, 62% on Mo, 35% on Se", "1.17: down, empty, 68% on Mo, 28% on Se", "1.46: down, empty, 61% on Mo, 34% on Se, 5% on Ca", "1.97: down, empty, 70% on Mo, 30% on Se"], "r²SCAN+rVV10 with spin–orbit coupling": ["0.14: filled", "0.20: filled", "0.25: filled", "0.67: empty", "0.75: empty", "0.92: empty", "1.32: empty"]}, "charge_correction_eV": 0.75, "nearest_atoms": ["Ca 0.00 0.00 0.00", "Se -0.01 2.15 1.71", "Se -0.01 2.15 -1.71", "Se -1.87 -1.06 1.71", "Se -1.87 -1.06 -1.71", "Se 1.86 -1.07 -1.72", "Se 1.86 -1.07 1.72", "Mo -1.67 2.99 0.00", "Mo 1.76 -2.92 0.00", "Mo -3.42 -0.05 0.00", "Mo 3.41 -0.06 0.00", "Mo -1.79 -2.91 0.00", "Mo 1.63 3.00 0.00"], "next_states_found": [{"higher_by_eV": {"HSE06": 0.01}, "net_spin_μB": 3, "structure": "One Ca lies on a site of Mo, with 6 Se at 2.75 Å and 6 Mo at 3.41 Å."}]}, {"charge": -2, "method": "HSE06", "net_spin_μB": 0, "structure": "One Ca lies on a site of Mo, with 6 Se at 2.74 Å and 6 Mo at 3.41 (×4) and 3.42 (×2) Å.", "largest_moments_μB": ["Mo 0.52", "Mo -0.51", "Mo 0.38", "Mo -0.36", "Mo -0.22", "Mo 0.20", "Se 0.05"], "Bader_charges_e": ["Ca +1.33"], "one_electron_levels_in_the_gap_eV": {"HSE06": ["0.39: up, filled, 60% on Mo, 37% on Se", "0.55: up, filled, 65% on Mo, 31% on Se", "1.43: up, empty, 60% on Mo, 35% on Se, 5% on Ca", "0.39: down, filled, 59% on Mo, 37% on Se", "0.56: down, filled, 65% on Mo, 31% on Se", "1.42: down, empty, 60% on Mo, 36% on Se, 5% on Ca"], "r²SCAN+rVV10 with spin–orbit coupling": ["0.36: filled", "0.39: filled", "0.46: filled", "0.52: filled", "0.94 (×2): empty"]}, "charge_correction_eV": 2.95, "nearest_atoms": ["Ca 0.00 0.00 0.00", "Se -1.86 -1.07 1.71", "Se -1.86 -1.07 -1.71", "Se 1.85 -1.07 1.71", "Se 1.85 -1.07 -1.71", "Se 0.00 2.14 1.72", "Se 0.00 2.14 -1.72", "Mo -1.73 -2.93 0.00", "Mo 1.73 -2.93 0.00", "Mo -3.41 -0.09 0.00", "Mo 3.41 -0.09 0.00", "Mo -1.65 2.99 0.00", "Mo 1.65 2.99 0.00"], "next_states_found": [{"higher_by_eV": {"HSE06": 0.04}, "net_spin_μB": 2, "structure": "One Ca lies on a site of Mo, with 6 Se at 2.74 (×4) and 2.75 (×2) Å and 6 Mo at 3.40 (×2) and 3.42 (×4) Å."}]}], "run_times": ["r²SCAN+rVV10 single point in our DFT code (48 atoms): 16 s on 4 vCPUs (AMD EPYC).", "r²SCAN+rVV10 rough relaxations of the search, up to eight in turn, in our DFT code, 19 runs (48 atoms): 51 to 1,673 s each on 4 vCPUs (AMD EPYC 9755).", "relaxations with a learned potential, and not DFT (48 atoms): 3 s on one shared H100.", "r²SCAN+rVV10 single point in our DFT code, 6 runs (108 atoms): 37 to 205 s each on 16 vCPUs (AMD EPYC, AMD EPYC 9755).", "r²SCAN+rVV10 relaxation in our DFT code, 10 runs (108 atoms): 107 to 340 s each on 16 vCPUs (AMD EPYC 9755, Intel Xeon 6975P-C).", "HSE06 single point in our DFT code (108 atoms): 18 s on one H200.", "HSE06 relaxation in our DFT code, 10 runs (108 atoms): 18 to 32 s each on one H100.", "HSE06 search for a lower electronic state in our DFT code, 4 runs (108 atoms): 46 to 62 s each on one H100.", "r²SCAN+rVV10 search for a lower electronic state in our DFT code, 5 runs (108 atoms): 431 to 2,788 s each on 16 vCPUs (AMD EPYC 9755, Intel Xeon 6975P-C).", "screened hybrid single point in our DFT code (108 atoms): 23 s on one H200.", "screened hybrid single point with a search for a lower electronic state in our DFT code, 4 runs (108 atoms): 119 to 169 s each on one H100.", "rev-vdW-DF2 single point in our DFT code (108 atoms): 30 s on 16 vCPUs (AMD EPYC).", "rev-vdW-DF2 relaxation with a search for a lower electronic state in our DFT code, 4 runs (108 atoms): 331 to 502 s each on 16 vCPUs (AMD EPYC 9755, Intel Xeon 6975P-C).", "r²SCAN+rVV10 spin–orbit single point in our DFT code (108 atoms): 14 s on one H200.", "r²SCAN+rVV10 spin–orbit single point with a search for a lower electronic state in our DFT code, 4 runs (108 atoms): 45 to 262 s each on one H100."]}